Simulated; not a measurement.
{"formula": "La4PCl5", "space_group": "C2/m", "property": "Bader charges", "method": {"name": "r²SCAN+rVV10, with Bader's analysis of the density", "program": "our DFT code", "known_error": "In our tests on over 100 crystals, our DFT code's and VASP's mean charges of an element differed by 0.01 e in the median, and by about 0.3 e at most, in perchlorates, where our DFT code's match a calculation with all the electrons."}, "notes": ["Sites are numbered by element in the order of the structure's list, and are given only where an element's atoms differ by 0.05 e or more.", "A Bader charge is not an oxidation state: in a salt it's usually smaller, and in an alloy it also counts how the atoms share the space.", "Our own script averages the atoms' charges, and gives any maximum of the density on a bond between two like atoms of a non-metal or metalloid to those atoms.", "Electrons between the atoms, as in an electride, count as an atom's unless the density has a maximum there."], "values": {"mean_charges_e": {"La": 1.56, "P": -2.13, "Cl": -0.83}, "charges_of_unlike_sites_e": {"La1": 1.6, "La2": 1.53, "Cl1": -0.85, "Cl2": -0.84, "Cl3": -0.8}, "mean_basin_volumes_Å3": {"La": 24.0, "P": 29.7, "Cl": 33.0}}, "structure": {"cell": {"a": 18.236, "b": 4.139, "c": 8.26, "beta": 108.28}, "sites": [["La", "4i", 0.1596, 0, 0.1048], ["La", "4i", 0.5039, 0, 0.2365], ["P", "2a", 0, 0, 0], ["Cl", "2c", 0, 0, 0.5], ["Cl", "4i", 0.3319, 0, 0.1496], ["Cl", "4i", 0.326, 0, 0.6416]], "relaxed_in": "r²SCAN+rVV10", "starting_structure": "a calculated one from the Open Quantum Materials Database"}, "ground_state": {"method": "r²SCAN+rVV10", "program": "our DFT code", "energy_above_hull_meV_per_atom": 27, "magnetic_order": "none"}, "run_times": {"this_property": ["Our DFT code, r²SCAN+rVV10 single point with Bader charges (10 atoms, 405 k-points): 41 s on 16 vCPUs (Intel Xeon)."]}}